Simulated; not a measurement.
{"formula": "La2CuZn4Al3", "space_group": "P-4m2", "property": "electric field gradients and quadrupole couplings", "method": {"name": "r²SCAN", "program": "dft", "known_error": "In our tests on 74 crystals, 83 quadrupole couplings of various elements lay typically 10% from the measured ones, and within 25% four times in five, though small ones can be far off."}, "notes": ["The gradients are for atoms at rest. Vzz is the tensor's principal value of largest size. A coupling is the size of eQVzz/h, for the isotope's tabulated quadrupole moment Q (Stone, IAEA, INDC(NDS)-0833, 2021). A site's number counts its element's sites in the structure's order."], "caution": "Some of these results are doubtful; see the notes after them.", "structure": {"cell": {"a": 4.334, "c": 10.421}, "sites": [["La", "2g", 0, 0.5, 0.2482], ["Cu", "1a", 0, 0, 0], ["Zn", "1c", 0.5, 0.5, 0.5], ["Zn", "1d", 0, 0, 0.5], ["Zn", "2g", 0, 0.5, 0.8753], ["Al", "1b", 0.5, 0.5, 0], ["Al", "2g", 0, 0.5, 0.6336]], "relaxed_in": "r²SCAN", "starting_structure": "a calculated one from the Alexandria database"}, "values": {"sites": {"La": {"Vzz_1e21_V_per_m2": 5.14, "asymmetry": 0.31, "isotope": "139La", "quadrupole_coupling_size_MHz": 25.6, "highest_NQR_line_MHz": 5.43}, "Cu": {"Vzz_1e21_V_per_m2": 0.36, "asymmetry": 0.0, "Vzz_axis": "along c", "isotope": "63Cu", "quadrupole_coupling_size_MHz": 1.94, "highest_NQR_line_MHz": 0.969}, "Zn1": {"Vzz_1e21_V_per_m2": -4.5, "asymmetry": 0.0, "isotope": "67Zn", "quadrupole_coupling_size_MHz": 13.3, "highest_NQR_line_MHz": 3.98}, "Zn2": {"Vzz_1e21_V_per_m2": -3.68, "asymmetry": 0.0, "isotope": "67Zn", "quadrupole_coupling_size_MHz": 10.9, "highest_NQR_line_MHz": 3.26}, "Zn3": {"Vzz_1e21_V_per_m2": -1.27, "asymmetry": 0.15, "isotope": "67Zn", "quadrupole_coupling_size_MHz": 3.75, "highest_NQR_line_MHz": 1.12}, "Al1": {"Vzz_1e21_V_per_m2": -1.32, "asymmetry": 0.0, "isotope": "27Al", "quadrupole_coupling_size_MHz": 4.69, "highest_NQR_line_MHz": 1.41}, "Al2": {"Vzz_1e21_V_per_m2": 0.42, "asymmetry": 0.19, "isotope": "27Al", "quadrupole_coupling_size_MHz": 1.49, "highest_NQR_line_MHz": 0.444}}}, "ground_state": {"method": "r²SCAN", "program": "dft", "energy_above_hull_meV_per_atom": 56, "magnetic_order": "none"}, "notes_on_the_results": {"notes": ["At Cu, a coarser mesh of k-points changes the gradient by 13%.", "By Löwdin's projections, Cu's d orbitals hold 9.76 electrons, and dxy + dx²−y² − (dxz + dyz)/2 − dz² is 0.00, with z along the axis of Vzz. These counts move charge from anions to cations, so they compare only between sites with like neighbours, and to about 0.03 electron. A positive imbalance makes Vzz more positive, but uneven p orbitals, which aren't counted, often outweigh it.", "At La, Zn1, Zn2, Zn3, Al1 and Al2, a coarser mesh of k-points may change the gradient by up to a quarter, or by 0.04 × 10²¹ V/m² where it is small."]}, "run_times": {"this_property": ["r²SCAN single point with electric field gradients (10 atoms, 2,000 k-points): 24 s on 16 vCPUs (AMD EPYC).", "r²SCAN single point with electric field gradients (10 atoms, 968 k-points): 53 s on 4 vCPUs (Intel Xeon).", "r²SCAN single point (10 atoms, 432 k-points): 34 s on 4 vCPUs (Intel Xeon).", "Together these used 12 vCPU-minutes."]}}